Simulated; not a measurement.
{"formula": "MnNiCuGa", "space_group": "F-43m", "property": "magnetic ground state among collinear orders", "method": {"name": "r²SCAN", "program": "dft", "known_error": "On metals of V to Ni other than oxides and halides in our tests, it told rightly whether a magnet has a net moment or is an antiferromagnet in 82 of 96, made strong magnets' net moments 14% too large on average, and gave moments to 13 of 22 that have no magnetic order. Its competing phases and elements may have used any of our builds. Put on one zero, their energies agreed within 0.13 meV per atom in nine of ten, but about one magnetic run in fifty ended in another state."}, "notes": ["The moments are spins alone, and a site's is that within a sphere whose radius is about 0.4 of its atom's shortest bond.", "Moments that are too large can reverse the polarisation's sign, as they do in iron.", "In our tests r²SCAN made most magnetic metals' net moments too large, a few by over half. A weak moment can be several times too large, and even a large one may not be real."], "caution": "Some of these results are doubtful; see the notes after them.", "values": {"magnetic_order": "ferromagnetic", "kind_of_order_is_decided_in_this_method": true, "net_moment_μB_per_formula_unit": 4.1, "magnetisation_T": 0.96, "site_moments_μB": {"Mn": 3.72, "Ni": 0.33, "Cu": 0.06, "Ga": -0.05}, "spin_polarisation_at_fermi_level_percent": -20, "list_of_orders": [{"order": "parallel spins", "energy_meV_per_magnetic_atom": 0}, {"order": "spins opposed in 1/4 of the Mn–Mn pairs at 4.13 Å and half at 5.84 Å", "energy_meV_per_magnetic_atom": 58}, {"order": "spins opposed in half of the Mn–Mn pairs at 4.13 Å and all at 5.84 Å", "energy_meV_per_magnetic_atom": 75}, {"order": "spins opposed in 2/3 of the Mn–Mn pairs at 4.13 Å and 1/3 at 5.84 Å", "energy_meV_per_magnetic_atom": 94}]}, "structure": {"cell": {"a": 5.835}, "sites": [["Mn", "4a", 0, 0, 0], ["Ni", "4c", 0.25, 0.25, 0.25], ["Cu", "4d", 0.75, 0.75, 0.75], ["Ga", "4b", 0.5, 0.5, 0.5]], "relaxed_in": "r²SCAN", "starting_structure": "a calculated one from the Open Quantum Materials Database"}, "ground_state": {"method": "r²SCAN", "program": "dft", "energy_above_hull_meV_per_atom": 41}, "notes_on_the_results": {"notes": ["By their coarse meshes of k-points, the list's energies can be several meV off.", "The polarisation is averaged over about 0.1 eV, and is negative since it favours the minority spin.", "This is the lowest state found from six collinear starts. The list's distances and energies, per Mn, are from rougher runs with fewer k-points, on the structure relaxed from parallel spins. With the two compared states relaxed and with the full k-points, the best other state of short period (spins opposed in half of the pairs at 4.13 Å and all at 5.84 Å) lies 71 meV per Mn higher. An order that turns over less often, as with two layers up and two down, or unevenly, as with one spin in four, lies closer to parallel spins, at +58 meV per Mn in the rougher runs, but isn't counted as the best other state. The list leaves out further states, from +109 up."]}}